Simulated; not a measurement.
{"formula": "Ba3Ag2Te4", "space_group": "C2/m", "property": "electric field gradients and quadrupole couplings", "method": {"name": "r²SCAN+rVV10", "program": "dft", "known_error": "In our tests on 74 crystals, 83 quadrupole couplings of various elements lay typically 10% from the measured ones, and within 25% four times in five, though small ones can be far off."}, "notes": ["The gradients are for atoms at rest. Vzz is the tensor's principal value of largest size. A coupling is the size of eQVzz/h, for the isotope's tabulated quadrupole moment Q (Stone, IAEA, INDC(NDS)-0833, 2021). A site's number counts its element's sites in the structure's order.", "Spin–orbit coupling is left out, which can move the gradients at and beside Te. In our tests it moved some heavy elements' by next to nothing, and Bi's in Bi₂Se₃ by over half.", "The remaining notes are on the crystal's structure and ground state.", "r²SCAN+rVV10 puts Cu's and Ag's filled d levels too high, so such a compound's gap is typically 0.6 to 1.1 eV too narrow, and can close.", "With spin–orbit coupling a gap in r²SCAN+rVV10 is usually too narrow, so it needn't be nearer the real one than the gap without."], "structure": {"cell": {"a": 15.866, "b": 4.638, "c": 10.136, "beta": 123.75}, "sites": [["Ag", "4i", 0.3076, 0, 0.6138], ["Ba", "2a", 0, 0, 0], ["Ba", "4i", 0.3663, 0, 0.2836], ["Te", "4i", 0.0848, 0, 0.4021], ["Te", "4i", 0.3202, 0, 0.9065]], "relaxed_in": "r²SCAN+rVV10", "starting_structure": "a calculated one from the Alexandria database"}, "values": {"sites": {"Ag": {"Vzz_1e21_V_per_m2": -1.5, "asymmetry": 0.36}, "Ba1": {"Vzz_1e21_V_per_m2": 4.58, "asymmetry": 0.53, "Vzz_axis": "towards a neighbouring Te", "isotope": "137Ba", "quadrupole_coupling_size_MHz": 26.1, "highest_NQR_line_MHz": 13.7}, "Ba2": {"Vzz_1e21_V_per_m2": 2.7, "asymmetry": 0.56, "Vzz_axis": "at 52° to its shortest bond (to Te)", "isotope": "137Ba", "quadrupole_coupling_size_MHz": 15.4, "highest_NQR_line_MHz": 8.09}, "Te1": {"Vzz_1e21_V_per_m2": -21.5, "asymmetry": 0.42}, "Te2": {"Vzz_1e21_V_per_m2": 16.0, "asymmetry": 0.22}}}, "ground_state": {"method": "r²SCAN+rVV10", "program": "dft", "energy_above_hull_meV_per_atom": 32, "magnetic_order": "none"}, "run_times": {"this_property": ["r²SCAN+rVV10 single point with electric field gradients (9 atoms, 135 k-points): 30 s on 4 vCPUs (AMD EPYC)."]}}